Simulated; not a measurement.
{"formula": "Pb2AuNpO8", "space_group": "C2/m", "property": "relaxed structure and formation energy", "method": {"name": "r²SCAN", "program": "dft", "known_error": "On compounds of Pa to Cm in our tests, with or without rVV10, it missed over 50 measured formation enthalpies by 0.07 to 0.08 eV per atom and 147 volumes by 2.2% on average."}, "notes": ["A learned potential took the relaxation's first steps, and DFT finished it. No distortion of lower symmetry was looked for, except any that an order of spins or orbitals brings, so the crystal may be unstable against one.", "The values with spin–orbit coupling rest on a further run, with no atom moved and the spins started along c. All the others leave it out. With Pa to Cm we haven't tested the coupling's effect on the formation energy against measurement, and it can differ much between functionals and between programs.", "The hull is built from a list of measured and predicted phases of these elements, in the same method. Most of those were relaxed by a learned potential and then loosely by DFT, which in a few left the potential's cell as it was.", "In our tests the cohesive energies of 22 transition metals missed by 0.4 eV per atom on average, and a compound carries its elements' errors in proportion.", "In our tests the cohesive energies of Th to Cm missed by up to 1 eV per atom.", "Without spin–orbit coupling, which lowers free atoms of Tl, Pb, Bi and Po, the cohesive energy is too high.", "The states at the Fermi level are averaged over about 0.1 eV.", "A label such as O1 counts that element's sites, in the structure's order.", "The formation energy is relative to fcc Pb, fcc Au, α-Np and O₂ molecules.", "Our list of phases has no other structure of this formula, so none was compared.", "A partly filled 5f shell has several states in r²SCAN, and a calculation can end in one that is up to 0.1 eV per atom above the lowest, with another gap and another ranking of the magnetic orders.", "The moments on neptunium are the spins alone, without the orbital moment, which opposes the spin and is usually as large or larger. The real moments on neptunium, and their order, may be quite different, or they may vanish.", "Neptunium has no stable isotope, so this crystal is radioactive.", "r²SCAN puts the filled 5f levels of neptunium too high and the empty ones too low, which can close a gap, and then makes its magnetic order unreliable.", "Without a U, r²SCAN can turn an insulating oxide or halide with moments into a metal.", "r²SCAN can give a metal moments that are too large, or that the real one lacks, and can choose the wrong order."], "caution": "Some of these results are doubtful; see the notes after them.", "values": {"formation_energy_eV_per_atom": -1.464, "energy_above_hull_meV_per_atom": 85, "cohesive_energy_eV_per_atom": 4.48, "band_gap_eV": 0.0, "states_at_fermi_level_per_eV_per_atom": 0.16, "unenhanced_sommerfeld_coefficient_mJ_per_K2_per_mol_of_atoms": 0.38, "density_g_per_cm3": 9.23, "volume_Å3_per_atom": 14.63, "magnetic_order": "ferromagnetic", "kind_of_order_is_decided_in_this_method": false, "net_moment_μB_per_formula_unit": 1.1, "formation_energy_with_spin_orbit_eV_per_atom": -1.445, "band_gap_with_spin_orbit_eV": 0.0, "states_at_fermi_level_with_spin_orbit_per_eV_per_atom": 0.17, "dimensions_of_bonding": 3, "is_polar": false, "nearest_neighbours_Å": {"Np–O": 1.86, "Au–O": 1.99, "Pb–O": 2.22}, "neighbours": {"Pb": "6 O at 2.22 to 2.35 Å [PbO₆ octahedron, angles 74 to 103°]", "Au": "6 O (2 at 1.99, 2 at 2.05 and 2 at 2.87 Å) [AuO₄ square]", "Np": "6 O (2 at 1.86, 2 at 2.13 and 2 at 2.24 Å, the nearest two 180° apart) [NpO₆ octahedron, uneven bonds]", "O1": "1 Au at 2.05 Å and 2 Pb at 2.24 Å", "O2": "1 Np at 2.13 Å and 2 Pb at 2.22 Å", "O3": "1 Au at 1.99 Å, 1 Pb at 2.23 Å and 1 Np at 2.24 Å", "O4": "1 Np at 1.86 Å, 1 Pb at 2.35 Å and 1 Au at 2.87 Å"}, "shortest_distances_of_other_pairs_Å": {"Pb–Pb": 3.46, "Au–Np": 3.47, "Pb–Au": 3.63, "Pb–Np": 3.9}, "lowest_mixture_of_other_formulas": [{"formula": "PbNpO4", "space_group": "Pbcm", "share_of_atoms": 0.5, "formation_energy_eV_per_atom": -2.509, "structure_is_by_analogy": true}, {"formula": "PbAu2O4", "space_group": "I4_1/a", "share_of_atoms": 0.292, "formation_energy_eV_per_atom": -0.591, "structure_is_from": "OQMD"}, {"formula": "PbO2", "space_group": "P4_2/mnm", "share_of_atoms": 0.125, "formation_energy_eV_per_atom": -0.964, "structure_is_from": "the Materials Project"}, {"formula": "O2", "space_group": "C2/m", "share_of_atoms": 0.083, "formation_energy_eV_per_atom": -0.028, "structure_is_from": "the Materials Project"}], "energy_above_that_mixture_meV_per_atom": 85}, "structure": {"cell": {"a": 7.356, "b": 6.939, "c": 6.941, "beta": 97.67}, "sites": [["Pb", "4i", 0.4682, 0, 0.2424], ["Au", "2a", 0, 0, 0], ["Np", "2c", 0, 0, 0.5], ["O", "4g", 0, 0.295, 0], ["O", "4h", 0, 0.3067, 0.5], ["O", "4i", 0.1659, 0, 0.2516], ["O", "4i", 0.2115, 0, 0.6808]], "relaxed_in": "r²SCAN", "before_relaxation": {"source": "a calculated one from the Alexandria database", "space_group": "C2/m", "cell": {"a": 7.625, "b": 6.956, "c": 7.234, "beta": 97.48}, "sites": [["Pb", "4i", 0.453, 0, 0.2382], ["Au", "2a", 0, 0, 0], ["Np", "2c", 0, 0, 0.5], ["O", "4g", 0, 0.2946, 0], ["O", "4h", 0, 0.2976, 0.5], ["O", "4i", 0.1468, 0, 0.2547], ["O", "4i", 0.2073, 0, 0.665]]}}, "notes_on_the_results": {"notes": ["Through its 6 O, Pb shares edges with 2 Pb, and corners with 4 Au and 4 Np. Through its 6 O, Au shares edges with 2 Np, and corners with 8 Pb. Through its 6 O, Np shares edges with 2 Au, and corners with 8 Pb.", "The magnetic order is undecided, since the lowest states are too close to rank with confidence."]}, "run_times": {"relaxation_and_ground_state": ["The learned potential PET-OMat, first guess at the structure, which DFT may not use (12 atoms): 7 s on 4 vCPUs (AMD EPYC).", "r²SCAN single point, 10 runs (12 atoms): from 17 s (108 k-points, light settings) to 67 s (96 k-points, spin-polarised, light settings) on 4 vCPUs (Intel Xeon), summing to 7.3 min.", "r²SCAN single point, 21 runs: from 12 s to 94 s (both of those: 24 atoms, 60 k-points, spin-polarised, light settings) on 16 vCPUs, summing to 13 min.", "r²SCAN relaxation, 3 runs (12 atoms, 240 k-points): from 72 s (9 steps) to 4.9 min (spin-polarised, 13 steps) on 16 vCPUs (Intel Xeon), summing to 7.5 min.", "r²SCAN single point with band energies (12 atoms, 576 k-points, bands at 356 k-points, spin-polarised): 92 s on 16 vCPUs (Intel Xeon).", "r²SCAN single point with density of states (12 atoms, 108 k-points, 864-point k-mesh for the density of states, spin-polarised): 30 s on 16 vCPUs (Intel Xeon).", "r²SCAN+SOC single point with density of states (12 atoms, 108 k-points, 864-point k-mesh for the density of states): 3.7 min on 16 vCPUs (Intel Xeon).", "Together these used 7.6 vCPU-hours."]}}